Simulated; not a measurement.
{"material": "amorphous Ga₀.₆Sr₀.₄O₁.₃ on GaN", "family": "amorphous insulators on GaN and silicon carbide", "design": {"channel": "GaN", "host": "Ga", "guest": "Sr", "share": 0.4, "nitrogen": 0}, "what": "one periodic stack of amorphous Ga₀.₆Sr₀.₄O₁.₃ and GaN(0001), with two interfaces", "formula": "Ga150Sr20H18N120O74", "method": "Quenched from the melt with the learned potential PET-MAD, and partly relaxed in r²SCAN with the channel's inner planes held. The barriers use this stack's line-up, HSE06 edges for the channel, and dielectric-dependent PBE0 edges for the vibrating glass. The channel is two mirrored halves, whose backs are capped with hydrogen and face each other across a gap.", "check_against_measurements": {"summary": "Barriers for holes were compared with 18 photoemission values from three groups, mostly of simple oxides on GaN. A change of insulator within one group's values was 0.63 eV off, against 1.03 eV for predicting no change, but among the metal oxides alone it was hardly better than predicting no change. Barriers for electrons failed the same check (1.6 eV off, no better than no change), and oxynitrides, the interface's own dipole and the other properties are unchecked.", "properties": {"barrier for holes": {"bar": "missed, with an error in a change of 0.63 eV, where 0.5 was allowed and predicting no change gives 1.03", "least_change_taken_as_resolved": "0.65 eV"}}, "failed": {"barrier for electrons": "an error in a change of 1.63 eV, against a bar of 0.50 and 1.60 for predicting no change"}}, "known_limit": "Against 12 measured cases on GaN and SiC, ten of this method's conduction edges were within about 0.8 eV, as often high as low. MgO's was about 3 eV too low, and that of an oxide of Al and Ti 1.5 eV too high. So a change in the barrier for electrons between insulators was no better than predicting none.", "caveats": ["By our own rule, a cell is partly crystallised if its cations' strongest Bragg peak is over half a perfect crystal's. Glassy ones have 0.15 to 0.4 of it, and some lie between.", "The hybrid's gaps of these glasses can miss those of real films by about 2 eV either way. Silica's is 9.9 eV against a measured 8.9 (Afanas'ev and Stesmans, 2000), and MgO's barriers on GaN are 2.3 eV for holes and 0.1 for electrons, against a measured 1.2 and 2.8 (Supardan and colleagues, 2019)."], "against_photoemission": "This very pair wasn't compared. In the check's Ga₂O₃ on GaN, the insulator's conduction edge over the channel's valence edge is 0.38 eV below one group's measured value, and the barrier for holes is within 0.1 eV of one group's measured value. This design may miss by another amount.", "quench_ps": 13.8, "partly_crystallised": false, "strongest_bragg_peak_of_the_cations": 0.137, "barriers_ev": {"electrons": 0.107, "holes": 1.75}, "r2scan_gap_at_one_k_point_ev": 2.056, "largest_force_left_ev_angstrom": 0.122, "structure_from_learned_potential": {"lattice_angstrom": [[9.567, 5.524, 0.0], [-9.567, 5.524, 0.0], [0.0, 0.0, 48.691]], "sites_fractional": [["Ga", 0.9982, 0.4942, 0.5731], ["Ga", 0.1659, 0.8293, 0.5761], ["Ga", 0.0023, 0.9973, 0.5766], ["Ga", 0.1685, 0.3323, 0.5739], ["Ga", 0.3285, 0.6597, 0.5761], ["Ga", 0.3353, 0.1647, 0.5754], ["Ga", 0.4996, 0.501, 0.5785], ["Ga", 0.6644, 0.8301, 0.578], ["Ga", 0.4979, 0.9921, 0.5748], ["Ga", 0.6666, 0.329, 0.5751], ["Ga", 0.8351, 0.6621, 0.5775], ["Ga", 0.8357, 0.1649, 0.5779], ["N", 0.1658, 0.6641, 0.5619], ["N", 0.3333, 0.9974, 0.5634], ["N", 0.1684, 0.1624, 0.5625], ["N", 0.3362, 0.4983, 0.5625], ["N", 0.4991, 0.8277, 0.5628], ["N", 0.5003, 0.3331, 0.5636], ["N", 0.6685, 0.6655, 0.5646], ["N", 0.8331, 0.9969, 0.5647], ["N", 0.6667, 0.1613, 0.5633], ["N", 0.8292, 0.4956, 0.5623], ["N", 0.9995, 0.8304, 0.5631], ["N", 0.9981, 0.3265, 0.562], ["Ga", 0.1674, 0.667, 0.5225], ["Ga", 0.3331, 0.9995, 0.5228], ["Ga", 0.1666, 0.1656, 0.5227], ["Ga", 0.3346, 0.5004, 0.5229], ["Ga", 0.5002, 0.8321, 0.523], ["Ga", 0.5, 0.3341, 0.5233], ["Ga", 0.6669, 0.6666, 0.524], ["Ga", 0.833, 0.9995, 0.5239], ["Ga", 0.6673, 0.1661, 0.5231], ["Ga", 0.8325, 0.5001, 0.5226], ["Ga", 0.9996, 0.8328, 0.5233], ["Ga", 0.9993, 0.3318, 0.5224], ["N", 0.0, 0.5, 0.5098], ["N", 0.1667, 0.8333, 0.5098], ["N", 0.0, 0.0, 0.5098], ["N", 0.1667, 0.3333, 0.5098], ["N", 0.3333, 0.6667, 0.5098], ["N", 0.3333, 0.1667, 0.5098], ["N", 0.5, 0.5, 0.5098], ["N", 0.6667, 0.8333, 0.5098], ["N", 0.5, 0.0, 0.5098], ["N", 0.6667, 0.3333, 0.5098], ["N", 0.8333, 0.6667, 0.5098], ["N", 0.8333, 0.1667, 0.5098], ["Ga", 0.0, 0.5, 0.4696], ["Ga", 0.1667, 0.8333, 0.4696], ["Ga", 0.0, 0.0, 0.4696], ["Ga", 0.1667, 0.3333, 0.4696], ["Ga", 0.3333, 0.6667, 0.4696], ["Ga", 0.3333, 0.1667, 0.4696], ["Ga", 0.5, 0.5, 0.4696], ["Ga", 0.6667, 0.8333, 0.4696], ["Ga", 0.5, 0.0, 0.4696], ["Ga", 0.6667, 0.3333, 0.4696], ["Ga", 0.8333, 0.6667, 0.4696], ["Ga", 0.8333, 0.1667, 0.4696], ["N", 0.1667, 0.6667, 0.4564], ["N", 0.3333, 1.0, 0.4564], ["N", 0.1667, 0.1667, 0.4564], ["N", 0.3333, 0.5, 0.4564], ["N", 0.5, 0.8333, 0.4564], ["N", 0.5, 0.3333, 0.4564], ["N", 0.6667, 0.6667, 0.4564], ["N", 0.8333, 1.0, 0.4564], ["N", 0.6667, 0.1667, 0.4564], ["N", 0.8333, 0.5, 0.4564], ["N", 0.0, 0.8333, 0.4564], ["N", 1.0, 0.3333, 0.4564], ["Ga", 0.1667, 0.6667, 0.4162], ["Ga", 0.3333, 1.0, 0.4162], ["Ga", 0.1667, 0.1667, 0.4162], ["Ga", 0.3333, 0.5, 0.4162], ["Ga", 0.5, 0.8333, 0.4162], ["Ga", 0.5, 0.3333, 0.4162], ["Ga", 0.6667, 0.6667, 0.4162], ["Ga", 0.8333, 1.0, 0.4162], ["Ga", 0.6667, 0.1667, 0.4162], ["Ga", 0.8333, 0.5, 0.4162], ["Ga", 0.0, 0.8333, 0.4162], ["Ga", 1.0, 0.3333, 0.4162], ["N", 0.0, 0.5, 0.4031], ["N", 0.1667, 0.8333, 0.4031], ["N", 0.0, 0.0, 0.4031], ["N", 0.1667, 0.3333, 0.4031], ["N", 0.3333, 0.6667, 0.4031], ["N", 0.3333, 0.1667, 0.4031], ["N", 0.5, 0.5, 0.4031], ["N", 0.6667, 0.8333, 0.4031], ["N", 0.5, 0.0, 0.4031], ["N", 0.6667, 0.3333, 0.4031], ["N", 0.8333, 0.6667, 0.4031], ["N", 0.8333, 0.1667, 0.4031], ["Ga", 0.0, 0.5, 0.3629], ["Ga", 0.1667, 0.8333, 0.3629], ["Ga", 0.0, 0.0, 0.3629], ["Ga", 0.1667, 0.3333, 0.3629], ["Ga", 0.3333, 0.6667, 0.3629], ["Ga", 0.3333, 0.1667, 0.3629], ["Ga", 0.5, 0.5, 0.3629], ["Ga", 0.6667, 0.8333, 0.3629], ["Ga", 0.5, 0.0, 0.3629], ["Ga", 0.6667, 0.3333, 0.3629], ["Ga", 0.8333, 0.6667, 0.3629], ["Ga", 0.8333, 0.1667, 0.3629], ["N", 0.1667, 0.6667, 0.3497], ["N", 0.3333, 1.0, 0.3497], ["N", 0.1667, 0.1667, 0.3497], ["N", 0.3333, 0.5, 0.3497], ["N", 0.5, 0.8333, 0.3497], ["N", 0.5, 0.3333, 0.3497], ["N", 0.6667, 0.6667, 0.3497], ["N", 0.8333, 1.0, 0.3497], ["N", 0.6667, 0.1667, 0.3497], ["N", 0.8333, 0.5, 0.3497], ["N", 0.0, 0.8333, 0.3497], ["N", 1.0, 0.3333, 0.3497], ["H", 0.3333, 1.0, 0.3288], ["H", 0.1667, 0.1667, 0.3288], ["H", 0.3333, 0.5, 0.3288], ["H", 0.5, 0.8333, 0.3288], ["H", 0.6667, 0.6667, 0.3288], ["H", 0.6667, 0.1667, 0.3288], ["H", 0.8333, 0.5, 0.3288], ["H", 0.0, 0.8333, 0.3288], ["H", 1.0, 0.3333, 0.3288], ["Ga", 0.0002, 0.5054, 0.9958], ["Ga", 0.1628, 0.834, 0.0019], ["Ga", 0.9988, 0.0037, 0.0019], ["Ga", 0.1623, 0.3371, 0.9979], ["Ga", 0.3315, 0.6707, 0.999], ["Ga", 0.3314, 0.1656, 0.0021], ["Ga", 0.4958, 0.4973, 0.9995], ["Ga", 0.6668, 0.8346, 0.0019], ["Ga", 0.4971, 0.999, 0.0023], ["Ga", 0.6654, 0.3346, 0.9999], ["Ga", 0.8289, 0.666, 0.997], ["Ga", 0.8297, 0.1675, 0.9986], ["N", 0.1634, 0.6663, 0.013], ["N", 0.3304, 0.9995, 0.0141], ["N", 0.1676, 0.1737, 0.0131], ["N", 0.3293, 0.5016, 0.0121], ["N", 0.4971, 0.8328, 0.0141], ["N", 0.4984, 0.3336, 0.0138], ["N", 0.6635, 0.6637, 0.0125], ["N", 0.8327, 0.0046, 0.014], ["N", 0.6653, 0.1674, 0.0136], ["N", 0.8339, 0.5025, 0.0114], ["N", 0.9944, 0.8323, 0.0136], ["N", 0.9967, 0.3365, 0.0109], ["Ga", 0.1659, 0.6656, 0.0529], ["Ga", 0.333, 0.9998, 0.054], ["Ga", 0.1669, 0.1684, 0.0533], ["Ga", 0.3327, 0.5001, 0.0525], ["Ga", 0.4991, 0.8326, 0.0537], ["Ga", 0.5006, 0.334, 0.0535], ["Ga", 0.6669, 0.6657, 0.0528], ["Ga", 0.8333, 0.0013, 0.0536], ["Ga", 0.6675, 0.1673, 0.0533], ["Ga", 0.8345, 0.5011, 0.052], ["Ga", 0.9984, 0.8323, 0.0532], ["Ga", 0.9997, 0.3343, 0.052], ["N", 0.0, 0.5, 0.0665], ["N", 0.1667, 0.8333, 0.0665], ["N", 0.0, 0.0, 0.0665], ["N", 0.1667, 0.3333, 0.0665], ["N", 0.3333, 0.6667, 0.0665], ["N", 0.3333, 0.1667, 0.0665], ["N", 0.5, 0.5, 0.0665], ["N", 0.6667, 0.8333, 0.0665], ["N", 0.5, 0.0, 0.0665], ["N", 0.6667, 0.3333, 0.0665], ["N", 0.8333, 0.6667, 0.0665], ["N", 0.8333, 0.1667, 0.0665], ["Ga", 0.0, 0.5, 0.1067], ["Ga", 0.1667, 0.8333, 0.1067], ["Ga", 0.0, 0.0, 0.1067], ["Ga", 0.1667, 0.3333, 0.1067], ["Ga", 0.3333, 0.6667, 0.1067], ["Ga", 0.3333, 0.1667, 0.1067], ["Ga", 0.5, 0.5, 0.1067], ["Ga", 0.6667, 0.8333, 0.1067], ["Ga", 0.5, 0.0, 0.1067], ["Ga", 0.6667, 0.3333, 0.1067], ["Ga", 0.8333, 0.6667, 0.1067], ["Ga", 0.8333, 0.1667, 0.1067], ["N", 0.1667, 0.6667, 0.1198], ["N", 0.3333, 1.0, 0.1198], ["N", 0.1667, 0.1667, 0.1198], ["N", 0.3333, 0.5, 0.1198], ["N", 0.5, 0.8333, 0.1198], ["N", 0.5, 0.3333, 0.1198], ["N", 0.6667, 0.6667, 0.1198], ["N", 0.8333, 1.0, 0.1198], ["N", 0.6667, 0.1667, 0.1198], ["N", 0.8333, 0.5, 0.1198], ["N", 0.0, 0.8333, 0.1198], ["N", 1.0, 0.3333, 0.1198], ["Ga", 0.1667, 0.6667, 0.16], ["Ga", 0.3333, 1.0, 0.16], ["Ga", 0.1667, 0.1667, 0.16], ["Ga", 0.3333, 0.5, 0.16], ["Ga", 0.5, 0.8333, 0.16], ["Ga", 0.5, 0.3333, 0.16], ["Ga", 0.6667, 0.6667, 0.16], ["Ga", 0.8333, 1.0, 0.16], ["Ga", 0.6667, 0.1667, 0.16], ["Ga", 0.8333, 0.5, 0.16], ["Ga", 0.0, 0.8333, 0.16], ["Ga", 1.0, 0.3333, 0.16], ["N", 0.0, 0.5, 0.1732], ["N", 0.1667, 0.8333, 0.1732], ["N", 0.0, 0.0, 0.1732], ["N", 0.1667, 0.3333, 0.1732], ["N", 0.3333, 0.6667, 0.1732], ["N", 0.3333, 0.1667, 0.1732], ["N", 0.5, 0.5, 0.1732], ["N", 0.6667, 0.8333, 0.1732], ["N", 0.5, 0.0, 0.1732], ["N", 0.6667, 0.3333, 0.1732], ["N", 0.8333, 0.6667, 0.1732], ["N", 0.8333, 0.1667, 0.1732], ["Ga", 0.0, 0.5, 0.2134], ["Ga", 0.1667, 0.8333, 0.2134], ["Ga", 0.0, 0.0, 0.2134], ["Ga", 0.1667, 0.3333, 0.2134], ["Ga", 0.3333, 0.6667, 0.2134], ["Ga", 0.3333, 0.1667, 0.2134], ["Ga", 0.5, 0.5, 0.2134], ["Ga", 0.6667, 0.8333, 0.2134], ["Ga", 0.5, 0.0, 0.2134], ["Ga", 0.6667, 0.3333, 0.2134], ["Ga", 0.8333, 0.6667, 0.2134], ["Ga", 0.8333, 0.1667, 0.2134], ["N", 0.1667, 0.6667, 0.2265], ["N", 0.3333, 1.0, 0.2265], ["N", 0.1667, 0.1667, 0.2265], ["N", 0.3333, 0.5, 0.2265], ["N", 0.5, 0.8333, 0.2265], ["N", 0.5, 0.3333, 0.2265], ["N", 0.6667, 0.6667, 0.2265], ["N", 0.8333, 1.0, 0.2265], ["N", 0.6667, 0.1667, 0.2265], ["N", 0.8333, 0.5, 0.2265], ["N", 0.0, 0.8333, 0.2265], ["N", 1.0, 0.3333, 0.2265], ["H", 0.3333, 1.0, 0.2475], ["H", 0.1667, 0.1667, 0.2475], ["H", 0.3333, 0.5, 0.2475], ["H", 0.5, 0.8333, 0.2475], ["H", 0.6667, 0.6667, 0.2475], ["H", 0.6667, 0.1667, 0.2475], ["H", 0.8333, 0.5, 0.2475], ["H", 0.0, 0.8333, 0.2475], ["H", 1.0, 0.3333, 0.2475], ["Sr", 0.5076, 0.6713, 0.9345], ["Sr", 0.7902, 0.6486, 0.8967], ["O", 0.8752, 0.6904, 0.6789], ["O", 0.1487, 0.2898, 0.8024], ["Ga", 0.0852, 0.5405, 0.796], ["Ga", 0.0279, 0.0785, 0.7993], ["O", 0.5744, 0.6433, 0.7646], ["O", 0.4781, 0.1451, 0.7141], ["O", 0.261, 0.8442, 0.8252], ["O", 0.8653, 0.6659, 0.615], ["O", 0.28, 0.0163, 0.8751], ["Ga", 0.2878, 0.0642, 0.7196], ["O", 0.4819, 0.842, 0.7337], ["Ga", 0.2774, 0.4483, 0.8202], ["Ga", 0.3615, 0.2486, 0.8074], ["O", 0.6372, 0.7342, 0.7074], ["O", 0.6364, 0.2931, 0.6135], ["O", 0.7151, 0.1265, 0.852], ["Sr", 0.8023, 0.8584, 0.7516], ["O", 0.1881, 0.9147, 0.6938], ["Ga", 0.0922, 0.8484, 0.7646], ["O", 0.1808, 0.7576, 0.9108], ["O", 0.1664, 0.8195, 0.6139], ["O", 0.0569, 0.6784, 0.7796], ["O", 0.4435, 0.7917, 0.6658], ["Ga", 0.8791, 0.224, 0.7692], ["O", 0.2809, 0.3001, 0.9131], ["Ga", 0.1774, 0.6924, 0.946], ["Ga", 0.2883, 0.012, 0.8376], ["Ga", 0.5575, 0.4994, 0.786], ["Ga", 0.3916, 0.5788, 0.8758], ["O", 0.9888, 0.2563, 0.6921], ["Sr", 0.2127, 0.34, 0.7514], ["O", 0.6645, 0.952, 0.9145], ["O", 0.9905, 0.4896, 0.6099], ["O", 0.8118, 0.1551, 0.9602], ["O", 0.1673, 0.327, 0.9585], ["Ga", 0.5079, 0.3368, 0.6285], ["Ga", 0.9954, 0.8415, 0.7001], ["Ga", 0.1257, 0.8717, 0.8925], ["O", 0.2669, 0.9682, 0.7524], ["O", 0.9988, 0.8894, 0.9142], ["O", 0.4432, 0.4442, 0.8193], ["Ga", 0.7126, 0.0397, 0.82], ["Sr", 0.7192, 0.3391, 0.8337], ["Ga", 0.4968, 0.6798, 0.7335], ["O", 0.0033, 0.7485, 0.8668], ["O", 0.9857, 0.4853, 0.828], ["O", 0.1952, 0.1631, 0.7198], ["O", 0.2766, 0.6027, 0.8038], ["Sr", 0.8395, 0.8308, 0.6422], ["O", 0.9585, 0.7742, 0.7357], ["O", 0.9847, 0.895, 0.7866], ["O", 0.0127, 0.4119, 0.7674], ["Sr", 0.3189, 0.9663, 0.6481], ["Sr", 0.516, 0.0374, 0.7623], ["O", 0.1707, 0.3237, 0.6109], ["O", 0.5439, 0.5758, 0.8878], ["Ga", 0.0204, 0.651, 0.6255], ["O", 0.0203, 0.5242, 0.9574], ["O", 0.1535, 0.8317, 0.9637], ["O", 0.4215, 0.3196, 0.7726], ["O", 0.7779, 0.3639, 0.6869], ["Sr", 0.4701, 0.3066, 0.8841], ["Sr", 0.5199, 0.9866, 0.884], ["O", 0.9359, 0.9653, 0.6896], ["Ga", 0.6563, 0.1455, 0.6276], ["Sr", 0.8151, 0.3484, 0.9258], ["Sr", 0.2513, 0.7035, 0.7051], ["Ga", 0.4791, 0.8001, 0.6288], ["O", 0.5484, 0.8991, 0.8048], ["O", 0.0641, 0.6065, 0.6599], ["O", 0.5378, 0.1731, 0.9131], ["O", 0.0129, 0.0039, 0.9649], ["O", 0.4995, 0.0064, 0.9636], ["O", 0.0242, 0.0106, 0.6147], ["Ga", 0.0773, 0.15, 0.6916], ["Sr", 0.4669, 0.5402, 0.6757], ["O", 0.8237, 0.1726, 0.6164], ["Sr", 0.036, 0.3642, 0.6429], ["O", 0.65, 0.8276, 0.6165], ["O", 0.8823, 0.04, 0.8231], ["O", 0.5872, 0.1098, 0.6628], ["O", 0.9973, 0.5212, 0.7144], ["Ga", 0.6492, 0.9909, 0.9501], ["O", 0.3381, 0.1729, 0.6158], ["O", 0.0009, 0.3005, 0.9032], ["O", 0.3355, 0.5376, 0.7179], ["O", 0.9573, 0.1124, 0.7651], ["O", 0.738, 0.1773, 0.7937], ["O", 0.3281, 0.6895, 0.9614], ["O", 0.8399, 0.6839, 0.9589], ["O", 0.74, 0.43, 0.881], ["Ga", 0.0019, 0.8458, 0.9511], ["O", 0.4063, 0.7392, 0.8587], ["O", 0.4556, 0.1823, 0.8295], ["O", 0.3313, 0.6557, 0.6131], ["O", 0.5133, 0.4925, 0.6164], ["O", 0.5166, 0.3447, 0.6661], ["O", 0.7763, 0.2087, 0.7367], ["Ga", 0.1724, 0.1757, 0.6263], ["Sr", 0.9396, 0.711, 0.8209], ["Sr", 0.638, 0.951, 0.6943], ["Ga", 0.387, 0.7797, 0.8225], ["Ga", 0.8961, 0.325, 0.7106], ["Sr", 0.9804, 0.252, 0.853], ["O", 0.2352, 0.4417, 0.8564], ["Ga", 0.9163, 0.5536, 0.6832], ["Sr", 0.8501, 0.5154, 0.7535], ["O", 0.7267, 0.5198, 0.7953], ["O", 0.2832, 0.5669, 0.907], ["Sr", 0.1332, 0.6147, 0.8701], ["O", 0.6554, 0.3211, 0.9626], ["O", 0.4742, 0.4748, 0.9617], ["O", 0.1876, 0.2295, 0.6618], ["Ga", 0.5019, 0.1647, 0.949], ["Ga", 0.5839, 0.2469, 0.6847], ["O", 0.5012, 0.9793, 0.6138], ["Ga", 0.1728, 0.3872, 0.9191], ["Ga", 0.3257, 0.3109, 0.9496], ["O", 0.1942, 0.0885, 0.8171], ["O", 0.3434, 0.1649, 0.9631], ["Sr", 0.9305, 0.0722, 0.927], ["O", 0.664, 0.847, 0.965]]}, "structure_after_r2scan": {"lattice_angstrom": [[9.567, 5.524, 0.0], [-9.567, 5.524, 0.0], [0.0, 0.0, 48.691]], "sites_fractional": [["Ga", 0.9987, 0.4942, 0.5732], ["Ga", 0.1672, 0.8299, 0.5763], ["Ga", 0.9998, 0.9946, 0.5778], ["Ga", 0.1681, 0.3315, 0.5745], ["Ga", 0.3284, 0.6584, 0.5764], ["Ga", 0.3332, 0.1637, 0.5752], ["Ga", 0.4996, 0.5002, 0.5782], ["Ga", 0.664, 0.8308, 0.5786], ["Ga", 0.4981, 0.9934, 0.5739], ["Ga", 0.6671, 0.33, 0.5742], ["Ga", 0.8365, 0.6623, 0.578], ["Ga", 0.8361, 0.1646, 0.577], ["N", 0.1669, 0.6644, 0.5621], ["N", 0.3331, 0.9978, 0.5631], ["N", 0.1658, 0.1607, 0.563], ["N", 0.3356, 0.4971, 0.5626], ["N", 0.4987, 0.8271, 0.5629], ["N", 0.4993, 0.3322, 0.5634], ["N", 0.6691, 0.666, 0.5652], ["N", 0.8327, 0.9958, 0.5647], ["N", 0.6674, 0.1622, 0.5628], ["N", 0.8304, 0.4967, 0.5622], ["N", 0.0001, 0.8302, 0.5635], ["N", 0.9992, 0.3271, 0.562], ["Ga", 0.1676, 0.6671, 0.5226], ["Ga", 0.3328, 0.9995, 0.5227], ["Ga", 0.1659, 0.1653, 0.5229], ["Ga", 0.3343, 0.5001, 0.5229], ["Ga", 0.5001, 0.8317, 0.523], ["Ga", 0.4996, 0.334, 0.523], ["Ga", 0.6673, 0.6668, 0.5242], ["Ga", 0.8331, 0.9991, 0.5239], ["Ga", 0.6675, 0.1662, 0.5227], ["Ga", 0.8329, 0.5006, 0.5225], ["Ga", 0.9997, 0.833, 0.5234], ["Ga", 0.9996, 0.332, 0.5224], ["N", 0.0, 0.5, 0.5098], ["N", 0.1667, 0.8333, 0.5098], ["N", 0.0, 0.0, 0.5098], ["N", 0.1667, 0.3333, 0.5098], ["N", 0.3333, 0.6667, 0.5098], ["N", 0.3333, 0.1667, 0.5098], ["N", 0.5, 0.5, 0.5098], ["N", 0.6667, 0.8333, 0.5098], ["N", 0.5, 0.0, 0.5098], ["N", 0.6667, 0.3333, 0.5098], ["N", 0.8333, 0.6667, 0.5098], ["N", 0.8333, 0.1667, 0.5098], ["Ga", 0.0, 0.5, 0.4696], ["Ga", 0.1667, 0.8333, 0.4696], ["Ga", 0.0, 0.0, 0.4696], ["Ga", 0.1667, 0.3333, 0.4696], ["Ga", 0.3333, 0.6667, 0.4696], ["Ga", 0.3333, 0.1667, 0.4696], ["Ga", 0.5, 0.5, 0.4696], ["Ga", 0.6667, 0.8333, 0.4696], ["Ga", 0.5, 0.0, 0.4696], ["Ga", 0.6667, 0.3333, 0.4696], ["Ga", 0.8333, 0.6667, 0.4696], ["Ga", 0.8333, 0.1667, 0.4696], ["N", 0.1667, 0.6667, 0.4564], ["N", 0.3333, 1.0, 0.4564], ["N", 0.1667, 0.1667, 0.4564], ["N", 0.3333, 0.5, 0.4564], ["N", 0.5, 0.8333, 0.4564], ["N", 0.5, 0.3333, 0.4564], ["N", 0.6667, 0.6667, 0.4564], ["N", 0.8333, 1.0, 0.4564], ["N", 0.6667, 0.1667, 0.4564], ["N", 0.8333, 0.5, 0.4564], ["N", 0.0, 0.8333, 0.4564], ["N", 1.0, 0.3333, 0.4564], ["Ga", 0.1667, 0.6667, 0.4162], ["Ga", 0.3333, 1.0, 0.4162], ["Ga", 0.1667, 0.1667, 0.4162], ["Ga", 0.3333, 0.5, 0.4162], ["Ga", 0.5, 0.8333, 0.4162], ["Ga", 0.5, 0.3333, 0.4162], ["Ga", 0.6667, 0.6667, 0.4162], ["Ga", 0.8333, 1.0, 0.4162], ["Ga", 0.6667, 0.1667, 0.4162], ["Ga", 0.8333, 0.5, 0.4162], ["Ga", 0.0, 0.8333, 0.4162], ["Ga", 1.0, 0.3333, 0.4162], ["N", 0.0, 0.5, 0.4031], ["N", 0.1667, 0.8333, 0.4031], ["N", 0.0, 0.0, 0.4031], ["N", 0.1667, 0.3333, 0.4031], ["N", 0.3333, 0.6667, 0.4031], ["N", 0.3333, 0.1667, 0.4031], ["N", 0.5, 0.5, 0.4031], ["N", 0.6667, 0.8333, 0.4031], ["N", 0.5, 0.0, 0.4031], ["N", 0.6667, 0.3333, 0.4031], ["N", 0.8333, 0.6667, 0.4031], ["N", 0.8333, 0.1667, 0.4031], ["Ga", 0.0, 0.5, 0.3629], ["Ga", 0.1667, 0.8333, 0.3629], ["Ga", 0.0, 0.0, 0.3629], ["Ga", 0.1667, 0.3333, 0.3629], ["Ga", 0.3333, 0.6667, 0.3629], ["Ga", 0.3333, 0.1667, 0.3629], ["Ga", 0.5, 0.5, 0.3629], ["Ga", 0.6667, 0.8333, 0.3629], ["Ga", 0.5, 0.0, 0.3629], ["Ga", 0.6667, 0.3333, 0.3629], ["Ga", 0.8333, 0.6667, 0.3629], ["Ga", 0.8333, 0.1667, 0.3629], ["N", 0.1667, 0.6667, 0.3497], ["N", 0.3333, 1.0, 0.3497], ["N", 0.1667, 0.1667, 0.3497], ["N", 0.3333, 0.5, 0.3497], ["N", 0.5, 0.8333, 0.3497], ["N", 0.5, 0.3333, 0.3497], ["N", 0.6667, 0.6667, 0.3497], ["N", 0.8333, 1.0, 0.3497], ["N", 0.6667, 0.1667, 0.3497], ["N", 0.8333, 0.5, 0.3497], ["N", 0.0, 0.8333, 0.3497], ["N", 1.0, 0.3333, 0.3497], ["H", 0.3333, 1.0, 0.3288], ["H", 0.1667, 0.1667, 0.3288], ["H", 0.3333, 0.5, 0.3288], ["H", 0.5, 0.8333, 0.3288], ["H", 0.6667, 0.6667, 0.3288], ["H", 0.6667, 0.1667, 0.3288], ["H", 0.8333, 0.5, 0.3288], ["H", 0.0, 0.8333, 0.3288], ["H", 1.0, 0.3333, 0.3288], ["Ga", 0.0027, 0.5078, 0.9959], ["Ga", 0.1649, 0.8362, 0.0021], ["Ga", 0.0007, 0.0061, 0.0021], ["Ga", 0.165, 0.34, 0.9983], ["Ga", 0.3331, 0.6731, 0.9991], ["Ga", 0.3336, 0.1682, 0.0021], ["Ga", 0.4988, 0.5002, 0.9999], ["Ga", 0.669, 0.8373, 0.0022], ["Ga", 0.4992, 0.0013, 0.0024], ["Ga", 0.6679, 0.3369, 0.0001], ["Ga", 0.8317, 0.6689, 0.997], ["Ga", 0.8322, 0.1702, 0.9989], ["N", 0.1654, 0.6686, 0.013], ["N", 0.3325, 0.0021, 0.014], ["N", 0.1698, 0.1759, 0.0132], ["N", 0.332, 0.5045, 0.0123], ["N", 0.499, 0.835, 0.0142], ["N", 0.5007, 0.3357, 0.0139], ["N", 0.6664, 0.6666, 0.0126], ["N", 0.8349, 0.0071, 0.0142], ["N", 0.6673, 0.1695, 0.0138], ["N", 0.8365, 0.5052, 0.0114], ["N", 0.9967, 0.8347, 0.0136], ["N", 0.9992, 0.3391, 0.0111], ["Ga", 0.1661, 0.6657, 0.0529], ["Ga", 0.3332, 0.0001, 0.054], ["Ga", 0.1672, 0.1687, 0.0533], ["Ga", 0.333, 0.5005, 0.0526], ["Ga", 0.4992, 0.8328, 0.0537], ["Ga", 0.5008, 0.3342, 0.0535], ["Ga", 0.6672, 0.6661, 0.0529], ["Ga", 0.8336, 0.0016, 0.0537], ["Ga", 0.6676, 0.1675, 0.0534], ["Ga", 0.8349, 0.5015, 0.0521], ["Ga", 0.9985, 0.8325, 0.0533], ["Ga", 0.9999, 0.3346, 0.0521], ["N", 0.0, 0.5, 0.0665], ["N", 0.1667, 0.8333, 0.0665], ["N", 0.0, 0.0, 0.0665], ["N", 0.1667, 0.3333, 0.0665], ["N", 0.3333, 0.6667, 0.0665], ["N", 0.3333, 0.1667, 0.0665], ["N", 0.5, 0.5, 0.0665], ["N", 0.6667, 0.8333, 0.0665], ["N", 0.5, 0.0, 0.0665], ["N", 0.6667, 0.3333, 0.0665], ["N", 0.8333, 0.6667, 0.0665], ["N", 0.8333, 0.1667, 0.0665], ["Ga", 0.0, 0.5, 0.1067], ["Ga", 0.1667, 0.8333, 0.1067], ["Ga", 0.0, 0.0, 0.1067], ["Ga", 0.1667, 0.3333, 0.1067], ["Ga", 0.3333, 0.6667, 0.1067], ["Ga", 0.3333, 0.1667, 0.1067], ["Ga", 0.5, 0.5, 0.1067], ["Ga", 0.6667, 0.8333, 0.1067], ["Ga", 0.5, 0.0, 0.1067], ["Ga", 0.6667, 0.3333, 0.1067], ["Ga", 0.8333, 0.6667, 0.1067], ["Ga", 0.8333, 0.1667, 0.1067], ["N", 0.1667, 0.6667, 0.1198], ["N", 0.3333, 1.0, 0.1198], ["N", 0.1667, 0.1667, 0.1198], ["N", 0.3333, 0.5, 0.1198], ["N", 0.5, 0.8333, 0.1198], ["N", 0.5, 0.3333, 0.1198], ["N", 0.6667, 0.6667, 0.1198], ["N", 0.8333, 1.0, 0.1198], ["N", 0.6667, 0.1667, 0.1198], ["N", 0.8333, 0.5, 0.1198], ["N", 0.0, 0.8333, 0.1198], ["N", 1.0, 0.3333, 0.1198], ["Ga", 0.1667, 0.6667, 0.16], ["Ga", 0.3333, 1.0, 0.16], ["Ga", 0.1667, 0.1667, 0.16], ["Ga", 0.3333, 0.5, 0.16], ["Ga", 0.5, 0.8333, 0.16], ["Ga", 0.5, 0.3333, 0.16], ["Ga", 0.6667, 0.6667, 0.16], ["Ga", 0.8333, 1.0, 0.16], ["Ga", 0.6667, 0.1667, 0.16], ["Ga", 0.8333, 0.5, 0.16], ["Ga", 0.0, 0.8333, 0.16], ["Ga", 1.0, 0.3333, 0.16], ["N", 0.0, 0.5, 0.1732], ["N", 0.1667, 0.8333, 0.1732], ["N", 0.0, 0.0, 0.1732], ["N", 0.1667, 0.3333, 0.1732], ["N", 0.3333, 0.6667, 0.1732], ["N", 0.3333, 0.1667, 0.1732], ["N", 0.5, 0.5, 0.1732], ["N", 0.6667, 0.8333, 0.1732], ["N", 0.5, 0.0, 0.1732], ["N", 0.6667, 0.3333, 0.1732], ["N", 0.8333, 0.6667, 0.1732], ["N", 0.8333, 0.1667, 0.1732], ["Ga", 0.0, 0.5, 0.2134], ["Ga", 0.1667, 0.8333, 0.2134], ["Ga", 0.0, 0.0, 0.2134], ["Ga", 0.1667, 0.3333, 0.2134], ["Ga", 0.3333, 0.6667, 0.2134], ["Ga", 0.3333, 0.1667, 0.2134], ["Ga", 0.5, 0.5, 0.2134], ["Ga", 0.6667, 0.8333, 0.2134], ["Ga", 0.5, 0.0, 0.2134], ["Ga", 0.6667, 0.3333, 0.2134], ["Ga", 0.8333, 0.6667, 0.2134], ["Ga", 0.8333, 0.1667, 0.2134], ["N", 0.1667, 0.6667, 0.2265], ["N", 0.3333, 1.0, 0.2265], ["N", 0.1667, 0.1667, 0.2265], ["N", 0.3333, 0.5, 0.2265], ["N", 0.5, 0.8333, 0.2265], ["N", 0.5, 0.3333, 0.2265], ["N", 0.6667, 0.6667, 0.2265], ["N", 0.8333, 1.0, 0.2265], ["N", 0.6667, 0.1667, 0.2265], ["N", 0.8333, 0.5, 0.2265], ["N", 0.0, 0.8333, 0.2265], ["N", 1.0, 0.3333, 0.2265], ["H", 0.3333, 1.0, 0.2475], ["H", 0.1667, 0.1667, 0.2475], ["H", 0.3333, 0.5, 0.2475], ["H", 0.5, 0.8333, 0.2475], ["H", 0.6667, 0.6667, 0.2475], ["H", 0.6667, 0.1667, 0.2475], ["H", 0.8333, 0.5, 0.2475], ["H", 0.0, 0.8333, 0.2475], ["H", 1.0, 0.3333, 0.2475], ["Sr", 0.5121, 0.6784, 0.9352], ["Sr", 0.7995, 0.6571, 0.8982], ["O", 0.8951, 0.7002, 0.6809], ["O", 0.2045, 0.3104, 0.8024], ["Ga", 0.1022, 0.5675, 0.7986], ["Ga", 0.0519, 0.0989, 0.7993], ["O", 0.6236, 0.6372, 0.7515], ["O", 0.4916, 0.1494, 0.7137], ["O", 0.3155, 0.8861, 0.8299], ["O", 0.8664, 0.6627, 0.6157], ["O", 0.2821, 0.0368, 0.8758], ["Ga", 0.3029, 0.074, 0.7204], ["O", 0.5798, 0.8666, 0.7313], ["Ga", 0.3103, 0.4843, 0.8193], ["Ga", 0.3696, 0.2759, 0.8062], ["O", 0.6194, 0.7122, 0.6867], ["O", 0.6389, 0.2965, 0.6125], ["O", 0.7277, 0.1401, 0.8524], ["Sr", 0.8223, 0.8938, 0.7506], ["O", 0.2023, 0.9275, 0.6941], ["Ga", 0.1108, 0.8705, 0.7666], ["O", 0.1835, 0.7676, 0.9107], ["O", 0.1715, 0.8207, 0.6141], ["O", 0.0688, 0.7049, 0.7847], ["O", 0.4277, 0.819, 0.6639], ["Ga", 0.9053, 0.2551, 0.7713], ["O", 0.2883, 0.3137, 0.9133], ["Ga", 0.1807, 0.6984, 0.9457], ["Ga", 0.3097, 0.0432, 0.8385], ["Ga", 0.5814, 0.5134, 0.7809], ["Ga", 0.4058, 0.5897, 0.8765], ["O", 0.9875, 0.2546, 0.6926], ["Sr", 0.2414, 0.363, 0.7504], ["O", 0.6706, 0.9602, 0.9149], ["O", 0.9925, 0.4901, 0.6099], ["O", 0.8165, 0.1604, 0.9606], ["O", 0.1727, 0.3348, 0.9589], ["Ga", 0.5055, 0.3302, 0.6274], ["Ga", 0.0123, 0.8533, 0.7014], ["Ga", 0.1315, 0.8854, 0.8921], ["O", 0.2865, 0.9741, 0.7525], ["O", 0.0033, 0.898, 0.9143], ["O", 0.4788, 0.4952, 0.8137], ["Ga", 0.7382, 0.0596, 0.8207], ["Sr", 0.7322, 0.3559, 0.8342], ["Ga", 0.5394, 0.6814, 0.722], ["O", 0.0132, 0.7627, 0.8658], ["O", 0.0045, 0.4915, 0.8302], ["O", 0.2083, 0.1727, 0.72], ["O", 0.2953, 0.6332, 0.8049], ["Sr", 0.8112, 0.7983, 0.6459], ["O", 0.9799, 0.7941, 0.7372], ["O", 0.9907, 0.914, 0.7855], ["O", 0.0423, 0.4406, 0.7701], ["Sr", 0.3249, 0.9722, 0.6487], ["Sr", 0.5529, 0.0475, 0.7591], ["O", 0.1674, 0.32, 0.6116], ["O", 0.5551, 0.5851, 0.8896], ["Ga", 0.0256, 0.6525, 0.6256], ["O", 0.0247, 0.529, 0.9574], ["O", 0.1561, 0.836, 0.9639], ["O", 0.4414, 0.331, 0.771], ["O", 0.7861, 0.3729, 0.6879], ["Sr", 0.4785, 0.3173, 0.8848], ["Sr", 0.5311, 0.9978, 0.8836], ["O", 0.939, 0.9695, 0.6931], ["Ga", 0.6584, 0.149, 0.6261], ["Sr", 0.8199, 0.3542, 0.9256], ["Sr", 0.2611, 0.7091, 0.7022], ["Ga", 0.4745, 0.8078, 0.6282], ["O", 0.5842, 0.9101, 0.8043], ["O", 0.0707, 0.6047, 0.6596], ["O", 0.5446, 0.179, 0.9133], ["O", 0.015, 0.0092, 0.9651], ["O", 0.5029, 0.0116, 0.9637], ["O", 0.0144, 0.0026, 0.6162], ["Ga", 0.0823, 0.1541, 0.6929], ["Sr", 0.4208, 0.5056, 0.666], ["O", 0.8247, 0.1729, 0.6154], ["Sr", 0.0248, 0.3556, 0.6428], ["O", 0.6463, 0.8309, 0.6173], ["O", 0.9132, 0.0694, 0.8243], ["O", 0.6041, 0.1221, 0.6619], ["O", 0.0136, 0.53, 0.7147], ["Ga", 0.6537, 0.9979, 0.9503], ["O", 0.3333, 0.1699, 0.6154], ["O", 0.0083, 0.3099, 0.9041], ["O", 0.3531, 0.5546, 0.7148], ["O", 0.9872, 0.1469, 0.7662], ["O", 0.7588, 0.1959, 0.7949], ["O", 0.3296, 0.6933, 0.9615], ["O", 0.8448, 0.6901, 0.9589], ["O", 0.7477, 0.4396, 0.8817], ["Ga", 0.0067, 0.853, 0.9511], ["O", 0.4317, 0.7525, 0.8591], ["O", 0.4626, 0.2285, 0.8334], ["O", 0.3343, 0.6514, 0.6137], ["O", 0.5073, 0.4865, 0.6163], ["O", 0.5093, 0.3329, 0.6649], ["O", 0.7962, 0.2398, 0.74], ["Ga", 0.1647, 0.1681, 0.6267], ["Sr", 0.9252, 0.7349, 0.8212], ["Sr", 0.6599, 0.9521, 0.6863], ["Ga", 0.4227, 0.8059, 0.8233], ["Ga", 0.9054, 0.3343, 0.7115], ["Sr", 0.999, 0.2774, 0.8547], ["O", 0.2596, 0.4553, 0.8552], ["Ga", 0.9287, 0.5594, 0.6838], ["Sr", 0.8737, 0.5439, 0.754], ["O", 0.7447, 0.5339, 0.7947], ["O", 0.2892, 0.5776, 0.9065], ["Sr", 0.1591, 0.6453, 0.8681], ["O", 0.6585, 0.3251, 0.9628], ["O", 0.479, 0.4815, 0.9621], ["O", 0.1863, 0.2322, 0.6619], ["Ga", 0.5052, 0.1696, 0.949], ["Ga", 0.5935, 0.2529, 0.6842], ["O", 0.5013, 0.9851, 0.6127], ["Ga", 0.1797, 0.3998, 0.92], ["Ga", 0.3306, 0.3182, 0.9498], ["O", 0.2134, 0.0897, 0.8125], ["O", 0.3469, 0.1706, 0.9629], ["Sr", 0.9361, 0.0807, 0.927], ["O", 0.6669, 0.8532, 0.9654]]}, "definitions": "The barrier for holes is the channel's valence edge less the insulator's, and that for electrons is the insulator's conduction edge less the channel's. By our own rule, the glass's valence edge passes over one filled level for every 20 anions, which in oxides usually puts it 0.2 to 0.7 eV under the highest, and with nitrogen can put it further. Its conduction edge passes over up to as many empty levels that are spread over fewer than ten atoms.", "run_times": ["r²SCAN and HSE06 on the channel's crystal (4 atoms): 11 s on 16 vCPUs (Intel Xeon).", "melt, quench and vibrations of the glass with PET-MAD, 6 runs (115 atoms): 1,985 to 2,246 s each on 4 vCPUs (AMD EPYC).", "r²SCAN relaxation of the glass in the DFT code, 6 runs (115 atoms): 296 to 980 s each on 16 vCPUs (AMD EPYC, Intel Xeon).", "levels of the glass in the DFT code, once with HSE06 and twice with dielectric-dependent PBE0, 6 runs (115 atoms): 406 to 691 s each on 16 vCPUs (AMD EPYC, Intel Xeon).", "melt and quench of the insulator on the channel with PET-MAD, 10 runs (292 atoms): 521 to 1,755 s each on 16 vCPUs (AMD EPYC, Intel Xeon).", "r²SCAN relaxation of the stack in the DFT code, 10 runs (382 atoms): 406 to 912 s each on 16 vCPUs (Intel Xeon)."]}